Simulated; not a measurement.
{"formula": "C10H10Br8N2Sn", "space_group": "P-1", "property": "band gap", "method": {"name": "HSE06, without phonons or spin–orbit coupling, but for the values that name the coupling", "program": "dft", "known_error": ""}, "notes": ["HSE06's band edges were sought on its k-mesh, at points where the ground state's bands lie at or near their edges, and where its own levels pointed to a narrower gap. So a place that symmetry doesn't fix is usually taken from those bands, and is only rough.", "The change that spin–orbit coupling makes to the gap is from HSE06 made self-consistent with it.", "Coordinates of k are in the reciprocal axes of the conventional cell."], "values": {"band_gap_eV": 3.21, "gap_type": "indirect", "valence_top_at": "zone-boundary point k = (0, 0.5, 0.5)", "conduction_bottom_at": "Γ", "least_direct_gap_eV": 3.32, "least_direct_gap_at": "near k = (0.09, 0.25, 0.16)", "band_gap_with_spin_orbit_eV": 3.15, "least_direct_gap_with_spin_orbit_eV": 3.25}, "structure": {"cell": {"a": 7.287, "b": 8.195, "c": 9.372, "alpha": 72.3, "beta": 67.65, "gamma": 82.19}, "sites": [["N", "2i", 0.4519, 0.6533, 0.2762], ["H", "2i", 0.126, 0.3813, 0.5791], ["H", "2i", 0.2743, 0.2004, 0.3894], ["H", "2i", 0.3438, 0.3817, 0.9363], ["H", "2i", 0.4559, 0.682, 0.8729], ["H", "2i", 0.5044, 0.7741, 0.2479], ["Sn", "1a", 0, 0, 0], ["C", "2i", 0.2388, 0.4299, 0.4623], ["C", "2i", 0.3058, 0.5942, 0.418], ["C", "2i", 0.3235, 0.3302, 0.3561], ["C", "2i", 0.463, 0.4418, 0.8277], ["C", "2i", 0.4727, 0.3951, 0.2095], ["Br", "2i", 0.0598, 0.669, 0.0976], ["Br", "2i", 0.2051, 0.7396, 0.551], ["Br", "2i", 0.2228, 0.0559, 0.142], ["Br", "2i", 0.3121, 0.021, 0.7322]], "relaxed_in": "r²SCAN+rVV10", "starting_structure": "a measured one from the Crystallography Open Database"}, "ground_state": {"method": "r²SCAN+rVV10", "program": "dft", "energy_above_hull_meV_per_atom": 182, "band_gap_eV": 2.47, "band_gap_with_spin_orbit_eV": 2.43, "magnetic_order": "none"}, "run_times": {"this_property": ["HSE06 single point with band energies (31 atoms, 24 k-points, bands at 5 k-points): 44 s on 32 vCPUs (Intel Xeon).", "HSE06 single point with band energies (31 atoms, 12 k-points, bands at 2 k-points): 29 s on 16 vCPUs (Intel Xeon).", "HSE06+SOC single point with band energies (31 atoms, 12 k-points, bands at 2 k-points): 2.9 min on 32 vCPUs (Intel Xeon).", "Together these used 2.0 vCPU-hours."]}}